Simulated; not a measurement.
{"formula": "Na3TmBi2Se6", "space_group": "C2/m", "property": "relaxed structure and formation energy", "method": {"name": "r²SCAN+rVV10", "program": "Our DFT code, and our DFT code for spin–orbit coupling"}, "notes": ["A learned potential took the relaxation's first steps, and DFT finished it. No distortion of lower symmetry was looked for, except any that an order of spins or orbitals brings, so the crystal may be unstable against one.", "The values with spin–orbit coupling rest on a further run, with no atom moved. All the others leave it out. In our tests on four compounds of Pb, formation energies lay 0.12 eV per atom below measured enthalpies on average without the coupling, and 0.03 below with it.", "The hull is built from a list of measured and predicted phases of these elements, in the same method. Most of those were relaxed by a learned potential and then loosely by DFT, which in a few left the potential's cell as it was.", "A label such as Na1 counts that element's sites, in the structure's order.", "Our list of phases has no other structure of this formula, so none was compared.", "Tm is calculated as trivalent, with its 4f electrons held in the core, so their moment and levels are left out. Its PAW file is pslibrary's, regenerated with an added f projector that was set by agreement with VASP.", "Without spin–orbit coupling, the gap in r²SCAN+rVV10 of a compound of Pb, Bi or Po can be far wider than the real one, as it is in PbTe and Bi₂Te₃.", "With spin–orbit coupling a gap in r²SCAN+rVV10 is usually too narrow, so it needn't be nearer the real one than the gap without."], "values": {"formation_energy_eV_per_atom": -1.23, "energy_above_hull_meV_per_atom": 4, "band_gap_eV": 2.08, "gap_is_direct": false, "least_direct_gap_eV": 2.34, "density_g_per_cm3": 6.07, "volume_Å3_per_atom": 25.74, "magnetic_order_without_4f_moments": "none", "formation_energy_with_spin_orbit_eV_per_atom": -1.176, "band_gap_with_spin_orbit_eV": 1.47, "least_direct_gap_with_spin_orbit_eV": 1.73, "dimensions_of_bonding": 3, "is_polar": false, "nearest_neighbours_Å": {"Tm–Se": 2.84, "Bi–Se": 2.93, "Na–Se": 2.98}, "neighbours": {"Na1": "6 Se (4 at 2.98 and 2 at 3.06 Å) [NaSe₆ octahedron, angles 85 to 95°]", "Na2": "6 Se (2 at 2.98, 2 at 3.01 and 2 at 3.03 Å) [NaSe₆ octahedron, angles 84 to 94°]", "Tm": "6 Se at 2.84 Å [TmSe₆ octahedron]", "Bi": "6 Se (4 at 2.93 and 2 at 2.94 Å) [BiSe₆ octahedron]", "Se1": "1 Tm at 2.84 Å, 2 Bi at 2.93 Å and 3 Na (2 at 3.03 and 1 at 3.06 Å)", "Se2": "1 Tm at 2.84 Å, 2 Bi at 2.93 and 2.94 Å and 3 Na (2 at 2.98 and 1 at 3.01 Å)"}, "lowest_mixture_of_other_formulas": [{"formula": "NaBiSe2", "space_group": "R-3m", "share_of_atoms": 0.667, "formation_energy_eV_per_atom": -0.859, "structure_is_from": "the Materials Project"}, {"formula": "NaTmSe2", "space_group": "R-3m", "share_of_atoms": 0.333, "formation_energy_eV_per_atom": -1.984, "structure_is_by_analogy": true}], "energy_above_that_mixture_meV_per_atom": 4}, "structure": {"cell": {"a": 7.183, "b": 12.445, "c": 7.314, "beta": 109.13}, "sites": [["Na", "2a", 0, 0, 0], ["Na", "4g", 0, 0.3272, 0], ["Tm", "2d", 0, 0.5, 0.5], ["Bi", "4h", 0, 0.1658, 0.5], ["Se", "4i", 0.2566, 0, 0.738], ["Se", "8j", 0.2403, 0.3385, 0.7367]], "relaxed_in": "r²SCAN+rVV10", "before_relaxation": {"source": "a calculated one from the Alexandria database", "space_group": "C2/m", "cell": {"a": 7.27, "b": 12.601, "c": 7.462, "beta": 109}, "sites": [["Na", "2a", 0, 0, 0], ["Na", "4g", 0, 0.3269, 0], ["Tm", "2d", 0, 0.5, 0.5], ["Bi", "4h", 0, 0.1657, 0.5], ["Se", "4i", 0.2553, 0, 0.7342], ["Se", "8j", 0.2391, 0.3385, 0.733]]}}, "notes_on_the_results": {"notes": ["Through its 6 Se, each Na shares edges with 6 Na, 2 Tm and 4 Bi, and corners with 2 Tm and 4 Bi. Through its 6 Se, Tm shares edges with 6 Na and 6 Bi, and corners with 6 Na. Through its 6 Se, Bi shares edges with 6 Na, 3 Tm and 3 Bi, and corners with 6 Na.", "The formation energy is relative to bcc Na, hcp Tm (with weak ferromagnetic 5d moments in r²SCAN+rVV10; another order or stacking of that metal may lie slightly lower), rhombohedral Bi and trigonal Se.", "Formation energies here have false steps from one lanthanide to the next. The energy above the hull mostly cancels these steps. These calculations overstate the lanthanides' contraction. In our r²SCAN tests against measured cells, insulators' volumes were typically 2% too large with Pr or Nd and 1 to 2% too small with Dy to Tm, against 0.5% too large with Y, La or Lu. Tm's empty 4f level may really lie below the conduction band, and narrow the gap.", "No moments survive from a start with parallel spins.", "The band gap is indirect, from the zone-boundary point k = (0, 1, 0) to a point near k = (0.01, 0, 0.3). The least direct gap lies at a point near k = (0.06, 0, 0.26). Here k is in the reciprocal axes of the conventional cell.", "The earlier builds can't add it with PAW files that hold 4f electrons in the core. The two runs' gaps are 1.46 eV with the coupling and 2.08 eV without it, and the gap that is given adds that change to the ground state's own."], "on_the_method": {"known_error": "On compounds with a large volume per atom in our tests, it missed measured formation enthalpies by 0.06 eV per atom and volumes by 1.7% on average. Its competing phases and elements may have used any of our builds. Put on one zero, their energies agreed within 0.13 meV per atom in nine of ten, but about one magnetic run in fifty ended in another state."}}, "run_times": {"relaxation_and_ground_state": ["The learned potential PET-OMat, first guess at the structure, which DFT may not use (12 atoms): 12 s on 4 vCPUs (Intel Xeon).", "Our DFT code, r²SCAN+rVV10 single point (12 atoms, 40 k-points, spin-polarised): 23 s on 4 vCPUs (Intel Xeon).", "Our DFT code, r²SCAN+rVV10 single point (12 atoms, 135 k-points): 12 s on 16 vCPUs (Intel Xeon).", "Our DFT code, r²SCAN+rVV10 relaxation (12 atoms, 40 k-points, 5 steps): 15 s on 16 vCPUs (Intel Xeon).", "Our DFT code, r²SCAN+rVV10 single point with band energies (12 atoms, 36 k-points, bands at 80 k-points): 6 s on 16 vCPUs (AMD EPYC).", "Our DFT code, r²SCAN+rVV10 single point with band energies (12 atoms, 36 k-points, bands at 22 k-points): 30 s on 4 vCPUs (Intel Xeon).", "Our DFT code, r²SCAN+rVV10 single point with band energies (12 atoms, 3×3×3 k-mesh, bands at 12 k-points): 21 s on 4 vCPUs (Intel Xeon).", "Our DFT code, r²SCAN+rVV10+SOC single point with band energies (12 atoms, 3×3×3 k-mesh, bands at 12 k-points, with a search for the band edges over many further k-points): 2.2 min on 4 vCPUs (Intel Xeon).", "Together these used 23 vCPU-minutes."]}}